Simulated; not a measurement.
{"material": "amorphous Al₉₀La₁₀", "nominal_atomic_percent": {"Al": 90.0, "La": 10.0}, "how_its_cells_were_made": "The learned potential PET-MAD-S 1.6 cooled 6 melts of about 100 atoms (starting temperature 1400 to 1700 K) at 16 to 18 K/ps, with its pressure corrected to DFT's, to 45% of their starting temperature, and then to 300 K in a few ps. VASP, in r²SCAN at one k-point, without spin, then relaxed each glass's atoms and volume at 0 K. So fast a quench leaves more disorder than a real glass has, and the composition may really crystallise or unmix.", "cell": "Number 6 of 6. One cell's values scatter about the glass's.", "atoms_in_the_cell": {"Al": 90, "La": 10}, "structure": {"method": "A learned potential's quench, relaxed in r²SCAN by VASP.", "cubic_cell_side_angstrom": 12.39, "positions_angstrom": {"Al": [[0.96, 8.07, 9.49], [1.73, 2.09, 7.16], [9.81, 10.52, 0.18], [9.07, 2.75, 9.88], [5.46, 6.42, 7.38], [2.23, 11.84, 8.21], [5.86, 9.08, 9.16], [10.63, 8.23, 10.02], [8.95, 8.41, 4.01], [7.41, 10.29, 5.08], [5.83, 7.11, 2.17], [1.63, 8.45, 1.62], [7.5, 4.63, 8.4], [3.19, 9.61, 9.33], [7.73, 9.01, 1.39], [6.12, 2.22, 8.45], [11.99, 4.18, 6.26], [2.16, 4.51, 5.85], [11.38, 1.84, 11.61], [3.34, 1.86, 9.45], [10.94, 9.16, 5.59], [11.82, 2.51, 8.5], [3.15, 6.13, 1.91], [9.25, 10.52, 9.66], [5.14, 11.76, 9.14], [6.49, 7.71, 4.88], [7.84, 5.33, 5.87], [7.1, 11.05, 11.18], [4.96, 4.4, 9.61], [11.84, 10.64, 10.74], [7.94, 1.82, 1.6], [6.03, 2.26, 5.66], [10.15, 5.1, 7.94], [5.61, 9.89, 3.05], [10.62, 0.34, 9.25], [4.97, 5.69, 12.18], [10.64, 12.35, 4.48], [7.85, 0.34, 9.13], [7.69, 3.4, 3.9], [2.24, 1.64, 0.11], [0.68, 4.02, 12.21], [6.71, 12.22, 6.73], [0.84, 0.6, 10.17], [11.23, 4.26, 10.33], [7.55, 6.54, 0.26], [7.73, 0.56, 4.11], [8.02, 8.58, 10.98], [7.2, 4.27, 11.18], [0.31, 1.91, 4.71], [9.14, 5.99, 10.34], [1.22, 9.67, 6.75], [1.71, 9.44, 11.56], [10.48, 6.66, 2.73], [12.15, 12.35, 6.81], [0.33, 10.67, 4.33], [11.61, 4.44, 3.63], [10.3, 0.65, 1.51], [11.88, 7.24, 7.41], [8.89, 0.68, 11.68], [0.05, 2.33, 1.88], [7.99, 6.02, 3.15], [5.52, 1.79, 2.76], [4.19, 0.78, 6.99], [6.5, 6.64, 10.0], [2.41, 1.17, 2.84], [4.23, 3.69, 7.23], [2.91, 10.48, 3.34], [6.83, 11.71, 1.43], [3.91, 3.49, 1.58], [2.22, 12.23, 5.4], [4.11, 11.97, 1.45], [3.86, 8.01, 3.67], [1.87, 4.07, 3.19], [4.94, 12.24, 4.4], [10.02, 7.71, 0.32], [9.4, 11.27, 6.91], [3.9, 7.03, 9.71], [3.11, 11.81, 11.15], [2.29, 6.68, 11.8], [12.05, 6.51, 11.42], [3.41, 2.31, 4.91], [11.21, 9.17, 2.51], [2.62, 7.35, 7.29], [10.28, 6.32, 5.39], [11.42, 9.93, 8.13], [10.02, 2.33, 3.49], [3.15, 3.87, 11.45], [0.43, 5.96, 1.59], [6.56, 4.23, 1.53], [9.02, 10.87, 2.88]], "La": [[0.65, 11.5, 1.22], [5.63, 1.51, 11.75], [8.54, 8.12, 7.51], [9.14, 2.18, 6.65], [4.92, 5.02, 4.34], [1.55, 4.88, 8.96], [4.78, 9.04, 12.35], [9.84, 4.28, 0.74], [4.46, 9.83, 6.32], [0.96, 7.1, 4.49]]}}, "density": {"method": "The volume that VASP's r²SCAN gave after the learned potential's quench.", "known_error": "Against 31 measured amorphous metals it was 3% high on average, and its root-mean-square error in a change was 9%.", "g_per_cm3": 3.33}, "resistivity": {"method": "Calculated by the Kubo–Greenwood formula, in r²SCAN without spin, by our plane-wave PAW DFT code, at 500 eV on a shifted 3×3×3 mesh. The formula's delta function is broadened to a half-width of 0.1 eV at 1/e of its height. The conductivity is averaged over the axes. The structure is VASP's relaxed one, with no thermal motion, so the temperature enters only by the Fermi function. Spin–orbit coupling, localisation beyond the cell, and a real sample's impurities, voids and surfaces are left out.", "known_error": "It narrowly missed our bar on 93 measured amorphous metals with under 40% of Mn, Fe and Co. It was about 10% low on average, and the root-mean-square error of the logarithm was 26% (32% among films), against 53% for one constant. By a split made afterwards, the 71 that are based on transition metals give 21% against 28%, with 83% of clearly different pairs in the right order, where our bar is 85%. All ten that measure over 300 µΩ cm came out at 0.4 to 0.7 of that. Only one of the 93 held nitrogen, and none was a boride or phosphide of an early transition metal.", "cautions": ["Some of these results are doubtful; see the notes after them."], "at_300_k_microohm_cm": 60.0, "at_other_broadenings_microohm_cm": {"0.05 eV": 60.5, "0.2 eV": 60.1, "0.4 eV": 61.7}, "notes_on_the_results": {"cautions": ["Among the 16 checked alloys that were calculated at under 100 µΩ cm, one constant did nearly as well as this method (27% against 24%), and so good a conductor can need a larger cell."]}}, "density_of_states": {"method": "Our sums over the same levels, in r²SCAN without spin, by our plane-wave PAW DFT code, each broadened by exp(−x²/s²) with s = 0.15 eV, and counting both spins.", "known_error": "It wasn't checked against measurements. A measured Sommerfeld coefficient is larger than the bare one, by the electrons' coupling to vibrations and spins.", "at_the_fermi_level_per_ev_and_atom": 0.41}, "run_times": ["r²SCAN ground state and Kubo–Greenwood sums in our DFT code (100 atoms): 90 s on 16 vCPUs (AMD EPYC)."]}